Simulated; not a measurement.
{"formula": "HgTe", "space_group": "Fm-3m", "property": "phonon-limited electrical resistivity", "method": {"name": "An attempt at harmonic phonons and their coupling to the electrons by linear response in PBEsol, with spin–orbit coupling, and then at the Boltzmann equation, whose result our own script scales to the converged plasma energy", "program": "dft", "known_error": "In our tests on 16 heavy metals it gave 0.6 to 1.3 times the measured resistivities, and typically 0.85 times. Those runs had passed the checks that this one failed."}, "notes": ["The second relaxation and the linear response have no dispersion forces.", "The second relaxation has no spin–orbit coupling.", "It's in PBEsol since we don't run r²SCAN's linear response with spin–orbit coupling.", "The remaining notes are on the crystal's structure and ground state.", "A real form can lie above another if it is made at high pressure or temperature. DFT can also misrank two forms, as r²SCAN puts rutile above anatase, and hcp Co above bcc."], "caution": "Some of these results are doubtful; see the notes after them.", "structure": {"cell": {"a": 6.045}, "sites": [["Hg", "4a", 0, 0, 0], ["Te", "4b", 0.5, 0.5, 0.5]], "relaxed_in": "r²SCAN+rVV10", "starting_structure": "a calculated one from the Materials Project"}, "values": {"resistivity_300K_microohm_cm": null}, "ground_state": {"method": "r²SCAN+rVV10", "program": "dft", "energy_above_hull_meV_per_atom": 94, "magnetic_order": "none"}, "notes_on_the_results": {"notes": ["No value is given. In PBEsol it has an imaginary harmonic phonon, of 2.7i meV at q = (0.33, 0.33, 0) in the reciprocal axes of the cell that is given. The crystal may distort, or be held by its atoms' own motion, or the functional may be wrong. A mode this small can also come from too few k-points. In that phonon, Te has 95% of the atoms' mean square displacement. Of the mean square motion between Te and its nearest neighbours (Hg), 37% is along the bonds and the rest across them. The run stops at the first phonon past about 2.5i meV, so any that it hadn't reached may be more strongly imaginary. There were 4 runs, in which the phonons' mesh, the k-points and the Fermi surface's mesh stood for supercells of the following widths. At 13, 38 and 102 Å, some phonons came out imaginary between the calculated wavevectors. At 17, 34 and 110 Å, the same happened. At 21, 42 and 110 Å, some phonons came out imaginary between the calculated wavevectors, and λ was 1.03. At 25, 51 and 110 Å, a calculated phonon was imaginary, at 2.7i meV. The last run that gave numbers is the one at 21, 42 and 110 Å.", "The run's numbers follow all the same. They may be far off.", "The DFT code relaxed the crystal again in PBEsol, where its volume is 2.1% smaller. Linear response gave its harmonic phonons and their coupling to the electrons, with spin–orbit coupling, on a mesh that stands for a supercell 21 Å wide. The electrons' smearing of 0.4 eV, with which the phonons were calculated, can hide a weak charge-density wave. For the sums over the Fermi surface, the phonons and their coupling were interpolated onto a much denser mesh.", "By the Boltzmann equation, phonons give a perfect crystal 36.2 μΩ cm at 300 K.", "Carriers, in PBEsol: a plasma energy of 6.52 eV, 0.55 states per eV per atom at the Fermi level, and a root mean square speed of 0.89 × 10⁶ m/s.", "Scattering: λ = 1.03, and λ_tr = 1.48 with each collision counted by how much it turns the current. Half of λ_tr comes from phonons under 5.3 meV. The lifetime, by Drude's formula, is 3.18 fs.", "In μΩ cm, the resistivity is 1207 λ_tr over the square of the plasma energy in eV, times 0.99 for how fully 300 K excites the phonons, and times 0.87 for the rest: the current favours the states that scatter least, and the bands change within kT of the Fermi level. With only the temperature and the phonons' excitation changed, as in Ziman's formula, it rises by 0.338% per K at 300 K, and falls to 8.50 μΩ cm at 77 K, where that formula errs high. Half of the resistivity at 77 K comes from phonons under 5.1 meV.", "The mean free path, weighted by the current, is 3.42 nm. A square wire 8 nm wide along an edge of the cubic cell would have 45.1 μΩ cm, if its walls scatter every electron diffusely. Wires in other directions may differ: in our two tests on cubic metals, they gave up to 7% more in NiAl, and about twice as much in ReO₃.", "By Drude's formula, the resistivity is scaled from the plasma energy on the Fermi surface's mesh to the converged one. The mean free path isn't scaled, and its change with the mesh isn't given. With an eighth of the points on the mesh for the Fermi surface, the resistivity comes out 2% higher, and the wire's differs by 3%. The full mesh's density of states is within 3% of the converged one. These numbers are from the run at 21, 42 and 110 Å. The usual correction of the interpolated phonons, from a finer mesh of k-points, couldn't be had, so they are interpolated plainly, which can put λ a fifth or more off.", "The remaining notes are on the crystal's structure and ground state.", "The crystal's relaxation moved far from the starting structure.", "The crystal's relaxation began in space group Cmcm with 4 atoms in the primitive cell, and ended within 0.03 Å of the higher symmetry of space group Fm-3m.", "The crystal lies 94 meV per atom above another structure of this formula, a measured one (COD 1537778) in space group F-43m."]}, "run_times": {"this_property": ["PBEsol single point (2 atoms, 6×6×6 k-mesh): 5 s on 4 vCPUs (AMD EPYC).", "PBEsol relaxation, 2 runs (2 atoms, 4 steps): 7 s (12×12×12 k-mesh) and 9 s (16×16×16 k-mesh) on 4 vCPUs (AMD EPYC).", "PBEsol+SOC DFPT electron–phonon coupling with its ground state, Boltzmann resistivity and Eliashberg equations, stopped early after an imaginary phonon (2 atoms, 9×9×9 k-mesh, 3×3×3 q-mesh): 5.7 min on 16 vCPUs (AMD EPYC).", "PBEsol+SOC DFPT electron–phonon coupling with its ground state, Boltzmann resistivity and Eliashberg equations, stopped early after an imaginary phonon, 2 runs (2 atoms): 7.4 min (8×8×8 k-mesh, 4×4×4 q-mesh) and 12 min (12×12×12 k-mesh, 6×6×6 q-mesh) on 60 vCPUs (Intel Xeon).", "PBEsol+SOC DFPT electron–phonon coupling with its ground state, Boltzmann resistivity and Eliashberg equations (2 atoms, 10×10×10 k-mesh, 5×5×5 q-mesh, 26×26×26 fine k- and q-mesh): 22 min on 60 vCPUs (Intel Xeon).", "Together these used 42 vCPU-hours."]}}